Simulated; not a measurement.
{"formula": "Rb3NpF6", "space_group": "P2_1/c", "property": "band gap", "method": {"name": "HSE06, without phonons or spin–orbit coupling", "program": "dft", "known_error": "We have no test on such magnets, and in our tests on four magnetic dioxides of actinides HSE06 missed the measured gap by 0.3 eV on average."}, "notes": ["Spin–orbit coupling, which is left out, splits a partly filled f shell, and may change this gap markedly.", "The remaining notes are on the crystal's structure and ground state.", "A partly filled 5f shell has several states in r²SCAN, and a calculation can end in one that is up to 0.1 eV per atom above the lowest, with another gap and another ranking of the magnetic orders.", "The ground state's moments on neptunium are the spins alone, without the orbital moments that spin–orbit coupling brings. The real moments on neptunium, and their order, may be quite different, or they may vanish.", "r²SCAN puts the filled 5f levels of neptunium too high and the empty ones too low, so the real gap may be much wider than r²SCAN's, as it was by 1.5 to 2 eV in our tests of three dioxides.", "r²SCAN can choose the wrong magnetic order, or give one to a crystal that really has none."], "caution": "The crystal's structure or ground state is in some doubt; see the notes after the results.", "values": {"band_gap_eV": 2.43, "gap_type": "direct", "valence_top_at": "Γ", "conduction_bottom_at": "Γ", "least_direct_gap_eV": 2.43, "band_gap_with_spin_orbit_eV": null}, "structure": {"cell": {"a": 6.681, "b": 6.949, "c": 11.389, "beta": 123.44}, "sites": [["Rb", "2a", 0, 0, 0], ["Rb", "4e", 0.2166, 0.0546, 0.7417], ["Np", "2d", 0.5, 0, 0.5], ["F", "4e", 0.1702, 0.1809, 0.4456], ["F", "4e", 0.2403, 0.7387, 0.4177], ["F", "4e", 0.397, 0.0652, 0.2738]], "relaxed_in": "r²SCAN", "starting_structure": "a calculated one from the Alexandria database"}, "ground_state": {"method": "r²SCAN", "program": "dft", "energy_above_hull_meV_per_atom": 47, "band_gap_eV": 1.08, "band_gap_with_spin_orbit_eV": 0.75, "magnetic_order": "ferromagnetic", "kind_of_order_is_decided_in_this_method": false}, "notes_on_the_results": {"notes": ["Both edges belong to the majority spin.", "HSE06 with spin–orbit coupling isn't set up here for magnets. The change that the coupling makes in r²SCAN would leave a gap of 2.10 eV, but what it does to this partly filled shell there needn't hold in HSE06.", "The remaining notes are on the crystal's structure and ground state.", "The magnetic order is undecided, since the lowest states are too close to rank with confidence.", "The gap depends on the order: in r²SCAN and on the same k-points, another state, with opposed spins and no net moment, has a gap that is 0.05 eV wider."]}, "run_times": {"this_property": ["HSE06 single point with band energies (20 atoms, 18 k-points, bands at 6 k-points, spin-polarised): 16 min on 16 vCPUs (Intel Xeon).", "PBEsol+U single point, 2 runs (20 atoms, 8 k-points, spin-polarised): 16 to 22 s each on 4 vCPUs.", "PBEsol+U search for the lowest filling of the orbitals (20 atoms, 8 k-points, spin-polarised, light settings): 67 s on 4 vCPUs (AMD EPYC).", "HSE06 single point with band energies, with its SCF unconverged, 2 runs (20 atoms, 18 k-points, bands at 6 k-points, spin-polarised): 2.1 to 4.6 min each on 16 vCPUs (AMD EPYC).", "Together these used 6.1 vCPU-hours."]}}